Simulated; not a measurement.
{"formula": "ZrNb2", "space_group": "P6_3/mmc", "property": "optical response and colour of a metal", "method": {"name": "r²SCAN", "program": "dft", "known_error": "In our tests on 21 metals, its reflectance near 633 nm missed the measured one by 4 percentage points in the median, but by 19 to 28 in copper, TiN and AuAl₂, and in an earlier test by 38 in VN."}, "notes": ["The spectrum is that of independent particles, without local fields or spin–orbit coupling. The free electrons' damping isn't calculated, but taken as 0.1 eV. The transitions between bands are smeared by 0.1 eV, and their lifetimes, which would smooth peaks and dips, are left out.", "A reflectance is a flat surface's at normal incidence, and the colour is that of its mirror reflection in daylight. They and ε are means over polarisations. The film is free-standing and has that mean ε, and the sunlight is AM1.5G. The sphere is far smaller than the wavelength, and a value for a range is a mean over photon energy.", "The lowest plasmon is taken as the first energy at which ε₁ rises through zero with an ε₂ under 2, or under 5 if that zero is sharp. The strongest peak of energy loss can lie far higher. Over 8 eV ε₁ often grazes zero, so the plasmon can be many eV wide, and another zero could have counted. Its energy hasn't been tested against measurement."], "values": {"unscreened_plasma_energy_of_free_electrons_eV": 3.59, "least_unscreened_plasma_energy_over_polarisations_eV": 3.39, "polarisation_of_plasmon_and_onset": "none, as they are those of the mean ε", "lowest_plasmon_eV": 18.81, "interband_onset_eV": null, "reflectance_percent": {"450 nm": 63, "550 nm": 63, "633 nm": 62, "650 nm": 63}, "permittivity_at_633_nm": {"ε1": -2.6, "ε2": 32}, "interband_ε2": {"0.5 eV": 112, "0.75 eV": 62, "1 eV": 49, "1.25 eV": 42, "1.5 eV": 39, "2 eV": 31, "3 eV": 19, "5 eV": 12}, "plasmonic_quality_−ε1/ε2_at_633_nm": 0.08, "colour_CIELAB": {"L*": 83, "a*": -1, "b*": 0, "C*": 1}, "sunlight_absorbed_by_an_opaque_piece_percent": 34, "daylight_through_a_10_nm_film_percent": 13, "width_of_hyperbolic_range_eV": 0.0, "absorption_of_a_small_sphere_in_water_um2_per_um3": {"400 to 700 nm": 9.9, "700 to 1350 nm": 3.5}, "mean_interband_ε2_from_800_to_2500_nm": 54}, "structure": {"cell": {"a": 5.579, "c": 8.922}, "sites": [["Zr", "4f", "1/3", "2/3", 0.0634], ["Nb", "2a", 0, 0, 0], ["Nb", "6h", 0.8287, 0.6574, 0.25]], "relaxed_in": "r²SCAN", "starting_structure": "a calculated one from the Open Quantum Materials Database"}, "ground_state": {"method": "r²SCAN", "program": "dft", "energy_above_hull_meV_per_atom": 26, "magnetic_order": "none"}, "notes_on_the_results": {"notes": ["The free electrons' plasma energy is 3.59 eV (3.7 across c and 3.4 along c). With the transitions between bands, the lowest plasmon lies at 18.81 eV, where the mean ε₁ rises through zero and ε₂, with the free electrons' part, is 0.49.", "The mean ε₂ of the transitions between bands is already over 1 at 0.3 eV, the lowest energy that is looked at, so no onset is given. A clear window, in which it stays under 1 just above the plasmon, is looked for only where the plasmon lies under 5 eV.", "The absorption of a small sphere of it in water has no strong, clear peak between 0.5 and 5 eV, but rises to 46 μm² per μm³ by 5 eV. The sphere's plasmon needs ε₁ near −3.5 and a small ε₂.", "From 0.91 eV to 1.35 eV, ε₁ is negative for one polarisation and positive for another. But to count as hyperbolic it has to be larger in size than ε₂ in both, and no such range is 0.05 eV wide. Within that stretch it comes nearest at 1.24 eV, where ε is −6.3 + 39i across c and 3.6 + 49i along c."]}, "run_times": {"this_property": ["r²SCAN single point with independent-particle optics (12 atoms, 320 k-points, 208 bands, k·p interpolation between the k-points): 91 s on 4 vCPUs (AMD EPYC)."]}}